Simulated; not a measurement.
{"property": "hyperfine couplings of a paramagnetic defect, as ESR and ENDOR would see them", "host": "α-Al₂O₃", "formula": "Al2O3", "defect": "Ge on a site of Al next to La on a site of Al", "symbol": "Ge_Al–La_Al", "charge": 0, "spin_S": "1/2", "method": "Every coupling is calculated by DFT, and not measured, in the plane-wave PAW program VASP 6.6.1 (a patched build), with the tensors as in Szász, Hornos, Marsman and Gali (Phys. Rev. B 88, 075202). Each is under its method's name: the screened hybrid HSE06; DD-PBE0, an unscreened hybrid with a share of 1/ε∞ = 0.322 of exact exchange (with ε∞ from r²SCAN in our DFT code); the meta-GGA r²SCAN; or the GGA PBEsol. With less exact exchange a trapped carrier tends to spread further. The cell has 190 sites, on r²SCAN's lattice from our DFT code, with the Γ point alone, a cutoff of 400 eV and the PAW files Al_GW, Ge_d_GW, La_GW and O. The starting structure and the spin came from an earlier search over sites, shapes and spins, in r²SCAN and HSE06 in our DFT code. HSE06 relaxed it at that spin, aiming at forces under 0.05 eV/Å. Each method was then made self-consistent at that one structure and spin, from HSE06's orbitals. The contact term includes VASP's perturbative term for the core's polarisation at O, which VASP finds with a GGA's potential in every method. It leaves out the frozen core's polarisation at Al, Ge and La. No quadrupole coupling is given for La, as the field gradient there depends too much on the PAW file or on spin–orbit coupling. The calculation is scalar-relativistic, with no spin–orbit coupling, and so has no g shift and no orbital term. It has no vibrations either. Nuclear spins, moments and abundances are from EasySpin's table, after Stone (IAEA INDC(NDS)-0658 and 0650).", "lab_check": "For nuclei other than transition-metal guests' own, the method passed its check against 73 measured couplings of 45 centres: HSE06's median error in a coupling's size was 7%, with 65 within 30%. DD-PBE0's was 7%, r²SCAN's 10% and PBEsol's 19%. HSE06's median error in 16 measured quadrupole couplings' sizes was 8%, and 58 of 71 centres had the point group of their source's model. Signs weren't checked, and many of the measured values were read from abstracts or from others' tables. Another 8 measured centres have no finished calculation.", "known_error": "In tests in HSE06 on a few centres, the largest coupling of the atom with the most spin changed by up to 7% in a cell twice as large (5 centres, in SiC, AlN, Si₃N₄ and HfO₂), by up to 3% with a higher cutoff and finer grids (9 centres), and by under 1% when relaxed further (10). In the first two of those tests, weaker couplings changed by up to 11% and 6%. All of those were at the Γ point. For five more centres in smaller cells of InGaZnO₄, In₂O₃ and ZnO, three of them at a mean-value point, the higher cutoff and finer grids changed none by over 4%. In narrower gaps the spin reaches further, and the errors are larger: for Se⁺ in Si, in PBEsol, 512 sites on a mesh changed the nearest Si's coupling by about 20%, and a weaker one by over a factor of two. Each PAW file was tested on a few small radicals or free ions, against all-electron X2C in PySCF in the same functional, with the coupling's operator by our own code. Each isotope below has VASP's error in a for the worst test with s-like spin, and for the worst with pure p or d spin, whose a comes from polarisation alone, where there was such a test. Those errors are percentages of the all-electron HSE06 value, and a positive one lies on the side away from zero. With p or d spin, much of r²SCAN's and PBEsol's difference from HSE06 in a is this error in the core's treatment, so b and the atoms' spins compare the functionals more fairly. The field gradients weren't tested in that way. Quadrupole couplings of B, Zn, Ga, Ge and In may be somewhat off. Searching 61 defects again, with three times the random moves, found a lower state at 7 of their 183 stable charges (4%).", "definitions": "Couplings are for H = S·A·I, with the state's whole spin S, and include the sign of the isotope's magnetic moment. The isotropic part a is the contact term. The axial part b is half of the dipolar principal value of largest size, so an axial tensor has a + 2b along its axis and a − b across it. At g = 2, 28.0 MHz splits a line by 1 mT. Vzz is the electric field gradient's principal value of largest size, and η is |Vxx − Vyy|/|Vzz|. In the methods other than HSE06, b and Vzz are from the principal values whose axes lie nearest to HSE06's. An atom's spin is the net spin, in electrons, of all the space that is nearer to it than to any other atom, so a vacancy's is shared among its neighbours. The parts by angular momentum are those within its PAW sphere, which misses much of a diffuse orbital and can take in some of a neighbour's. Places are in Å from the defect's middle. They and the axes are in the Cartesian frame of the primitive cell below. A small v is a vacancy.", "notes": ["In the search this charge was never the lowest, at any Fermi level in the gap, so it would be seen only out of equilibrium, as after light or irradiation.", "The quadrupole coupling of Al may be somewhat too small, through its PAW file."], "structure_in_HSE06": {"in_words": "One Ge lies on a 6-fold site of Al, with 6 O at 1.94 to 2.15 Å. One La lies 0.57 Å from a 6-fold site of Al, with 9 O at 2.14 to 2.88 Å. Those two atoms are 3.31 Å apart.", "atoms_as_element_x_y_z_spin": ["Ge 1.21 -0.76 0.83 0.40", "La -1.21 0.76 -0.83 0.00", "O 2.99 -0.76 1.62 0.14", "O 0.16 -2.18 1.66 0.11", "O -0.12 -1.08 -0.59 0.06", "O 2.04 -1.95 -0.59 0.03", "O -0.27 2.66 -0.55 0.00", "O -3.33 0.66 -0.54 0.00", "O 1.85 0.69 -0.62 0.05", "O 0.29 1.05 1.53 0.14", "O 0.30 0.70 -2.80 0.00", "O -1.95 2.11 -2.79 0.00", "O -2.04 -0.55 -2.79 0.00"]}, "spin_on_all_atoms_by_element": {"HSE06": {"Al": 0.01, "Ge": 0.4, "La": 0.0, "O": 0.58}, "DD-PBE0": {"Al": 0.01, "Ge": 0.41, "La": 0.0, "O": 0.58}, "r²SCAN": {"Al": 0.01, "Ge": 0.4, "La": 0.0, "O": 0.59}, "PBEsol": {"Al": 0.02, "Ge": 0.37, "La": 0.0, "O": 0.61}}, "isotopes": {"⁷³Ge": {"I": "9/2", "γ/2π_MHz/T": -1.49, "Q_barn": -0.19, "natural_abundance_percent": 7.73, "tests_on_radicals": {"with s-like spin": {"all_electron_a_in_HSE06_MHz": -209, "VASP's_error_percent": {"HSE06": -3, "r²SCAN": -4, "PBEsol": 0}}, "with pure p spin": {"all_electron_a_in_HSE06_MHz": -60.2, "VASP's_error_percent": {"HSE06": -12, "r²SCAN": -18, "PBEsol": 1}}, "VASP's_error_in_b_in_HSE06_percent": -1}}, "¹³⁹La": {"I": "7/2", "γ/2π_MHz/T": 6.061, "Q_barn": 0.2, "natural_abundance_percent": 99.91, "tests_on_radicals": {"with pure d spin": "none", "with s-like spin": {"all_electron_a_in_HSE06_MHz": 2920, "VASP's_error_percent": {"HSE06": -8, "r²SCAN": -11, "PBEsol": -17}}, "VASP's_error_in_b_in_HSE06_percent": -2}}, "¹⁷O": {"I": "5/2", "γ/2π_MHz/T": -5.774, "Q_barn": -0.0256, "natural_abundance_percent": 0.038, "tests_on_radicals": {"with s-like spin": {"all_electron_a_in_HSE06_MHz": -275, "VASP's_error_percent": {"HSE06": 3, "r²SCAN": 15, "PBEsol": 6}}, "with pure p spin": {"all_electron_a_in_HSE06_MHz": -58.8, "VASP's_error_percent": {"HSE06": 5, "r²SCAN": 69, "PBEsol": 19}}, "VASP's_error_in_b_in_HSE06_percent": 2}}, "²⁷Al": {"I": "5/2", "γ/2π_MHz/T": 11.103, "Q_barn": 0.1466, "natural_abundance_percent": 100.0, "tests_on_radicals": {"with s-like spin": {"all_electron_a_in_HSE06_MHz": 640, "VASP's_error_percent": {"HSE06": -1, "r²SCAN": -5, "PBEsol": 0}}, "with pure p spin": {"all_electron_a_in_HSE06_MHz": -118, "VASP's_error_percent": {"HSE06": 4, "r²SCAN": 11, "PBEsol": -4}}, "VASP's_error_in_b_in_HSE06_percent": 0}}}, "about_the_shells": "No symmetry was imposed on the runs. The approximate point group has those of the crystal's operations that keep the nearby atoms within 0.07 Å (0.2 Å in a flexible network, if its bonds match), and the main spins and their couplings within 15%, in HSE06 or on a mesh if one was run. Spins and tensors are averaged over it, since the supercell and its k-point often have less symmetry than the defect. Where they split like nuclei by more than that, the group found is too low. A shell is the nuclei of one element that lie about as far from the defect's middle and whose principal values match within about 5% of the largest, by symmetry or by chance. Its values are their mean, and its place, neighbours and axis are those of one of them. Only the defect's own atoms, those with the most spin and the most strongly coupled are given, and none that lies nearly as close to the defect's image in the next cell. The values are for one frozen structure, whose spin can be gathered on fewer atoms than ESR finds. A real centre that hops or tunnels between like distortions shows their average, and one on another of the host's sites may differ.", "approximate_point_group": "C1", "shells": [{"nucleus": "⁷³Ge", "count": 1, "role": "the defect's own and the one with the most spin in HSE06", "place_Å": "1.21 -0.76 0.83", "neighbours": "6 O at 1.94 to 2.15 Å", "spin_on_each_atom": {"HSE06": 0.404, "DD-PBE0": 0.408, "r²SCAN": 0.401, "PBEsol": 0.371}, "spin_in_its_sphere_in_HSE06": {"s": 0.397, "p": 0.022}, "isotropic_a_MHz": {"HSE06": -1504, "DD-PBE0": -1539, "r²SCAN": -1457, "PBEsol": -1367}, "axial_b_MHz": {"HSE06": -3.33, "DD-PBE0": -3.6, "r²SCAN": -3.47, "PBEsol": -2.31}, "principal_values_in_HSE06_MHz": [-1511, -1501, -1500], "quadrupole_coupling_eQVzz/h_MHz": {"HSE06": 19.4, "DD-PBE0": 19.7, "r²SCAN": 17.9, "PBEsol": 18.6}, "η_in_HSE06": 0.45}, {"nucleus": "¹³⁹La", "count": 1, "role": "the defect's own", "place_Å": "-1.21 0.76 -0.83", "from_the_nearest_atom_with_the_most_spin_Å": 3.31, "neighbours": "9 O at 2.14 to 2.88 Å", "spin_on_each_atom": {"HSE06": 0.001, "DD-PBE0": 0.0, "r²SCAN": 0.001, "PBEsol": 0.003}, "spin_in_its_sphere_in_HSE06": {"f": 0.001}, "isotropic_a_MHz": {"HSE06": -2.03, "DD-PBE0": -2.53, "r²SCAN": -2.0, "PBEsol": 0.28}, "axial_b_MHz": {"HSE06": 0.33, "DD-PBE0": 0.33, "r²SCAN": 0.45, "PBEsol": 0.38}, "principal_values_in_HSE06_MHz": [-2.52, -2.19, -1.38], "axis_of_b_in_HSE06": "-0.10 0.97 -0.22"}, {"nucleus": "¹⁷O", "count": 1, "place_Å": "2.99 -0.76 1.62", "from_the_nearest_atom_with_the_most_spin_Å": 1.94, "neighbours": "3 Al at 1.84 to 1.96 Å and 1 Ge at 1.94 Å", "spin_on_each_atom": {"HSE06": 0.138, "DD-PBE0": 0.139, "r²SCAN": 0.138, "PBEsol": 0.135}, "spin_in_its_sphere_in_HSE06": {"s": 0.016, "p": 0.109}, "isotropic_a_MHz": {"HSE06": -141, "DD-PBE0": -146, "r²SCAN": -144, "PBEsol": -127}, "core's_part_of_a_in_HSE06_MHz": 17.3, "axial_b_MHz": {"HSE06": -23.3, "DD-PBE0": -23.7, "r²SCAN": -23.4, "PBEsol": -21.8}, "principal_values_in_HSE06_MHz": [-188, -118, -118], "axis_of_b_in_HSE06": "0.97 -0.08 0.21", "quadrupole_coupling_eQVzz/h_MHz": {"HSE06": 2.48, "DD-PBE0": 2.48, "r²SCAN": 2.41, "PBEsol": 2.34}, "η_in_HSE06": 0.81}, {"nucleus": "¹⁷O", "count": 1, "place_Å": "0.29 1.05 1.53", "from_the_nearest_atom_with_the_most_spin_Å": 2.15, "neighbours": "3 Al at 1.84 to 1.98 Å, 1 Ge at 2.15 Å and 1 La at 2.82 Å", "spin_on_each_atom": {"HSE06": 0.137, "DD-PBE0": 0.139, "r²SCAN": 0.14, "PBEsol": 0.134}, "spin_in_its_sphere_in_HSE06": {"s": 0.016, "p": 0.105}, "isotropic_a_MHz": {"HSE06": -141, "DD-PBE0": -147, "r²SCAN": -147, "PBEsol": -123}, "core's_part_of_a_in_HSE06_MHz": 16.5, "axial_b_MHz": {"HSE06": -22.1, "DD-PBE0": -22.5, "r²SCAN": -22.6, "PBEsol": -20.6}, "principal_values_in_HSE06_MHz": [-185, -119, -119], "axis_of_b_in_HSE06": "-0.42 0.89 0.17", "quadrupole_coupling_eQVzz/h_MHz": {"HSE06": 1.8, "DD-PBE0": 1.83, "r²SCAN": 1.7, "PBEsol": 1.58}, "η_in_HSE06": 0.27}, {"nucleus": "¹⁷O", "count": 1, "place_Å": "0.16 -2.18 1.66", "from_the_nearest_atom_with_the_most_spin_Å": 1.96, "neighbours": "3 Al at 1.82 to 1.97 Å and 1 Ge at 1.96 Å", "spin_on_each_atom": {"HSE06": 0.113, "DD-PBE0": 0.114, "r²SCAN": 0.113, "PBEsol": 0.112}, "spin_in_its_sphere_in_HSE06": {"s": 0.013, "p": 0.088}, "isotropic_a_MHz": {"HSE06": -114, "DD-PBE0": -117, "r²SCAN": -117, "PBEsol": -103}, "core's_part_of_a_in_HSE06_MHz": 14.0, "axial_b_MHz": {"HSE06": -18.9, "DD-PBE0": -19.2, "r²SCAN": -19.1, "PBEsol": -17.9}, "principal_values_in_HSE06_MHz": [-152, -95.2, -94.9], "axis_of_b_in_HSE06": "0.56 0.81 -0.17", "quadrupole_coupling_eQVzz/h_MHz": {"HSE06": 2.57, "DD-PBE0": 2.58, "r²SCAN": 2.49, "PBEsol": 2.42}, "η_in_HSE06": 0.66}, {"nucleus": "¹⁷O", "count": 1, "place_Å": "1.85 0.69 -0.62", "from_the_nearest_atom_with_the_most_spin_Å": 2.15, "neighbours": "3 Al at 1.87 to 2.00 Å and 1 Ge at 2.15 Å", "spin_on_each_atom": {"HSE06": 0.054, "DD-PBE0": 0.054, "r²SCAN": 0.053, "PBEsol": 0.058}, "spin_in_its_sphere_in_HSE06": {"s": 0.005, "p": 0.041}, "isotropic_a_MHz": {"HSE06": -45.9, "DD-PBE0": -46.8, "r²SCAN": -46.9, "PBEsol": -42.9}, "core's_part_of_a_in_HSE06_MHz": 6.66, "axial_b_MHz": {"HSE06": -9.01, "DD-PBE0": -9.04, "r²SCAN": -8.92, "PBEsol": -9.01}, "principal_values_in_HSE06_MHz": [-63.9, -36.9, -36.8], "axis_of_b_in_HSE06": "-0.16 -0.60 0.79", "quadrupole_coupling_eQVzz/h_MHz": {"HSE06": 2.29, "DD-PBE0": 2.3, "r²SCAN": 2.15, "PBEsol": 2.09}, "η_in_HSE06": 0.21}, {"nucleus": "¹⁷O", "count": 1, "place_Å": "-0.12 -1.08 -0.59", "from_the_nearest_atom_with_the_most_spin_Å": 1.98, "neighbours": "2 Al at 1.81 to 1.94 Å, 1 Ge at 1.98 Å and 1 La at 2.15 Å", "spin_on_each_atom": {"HSE06": 0.063, "DD-PBE0": 0.063, "r²SCAN": 0.061, "PBEsol": 0.065}, "spin_in_its_sphere_in_HSE06": {"s": 0.004, "p": 0.049}, "isotropic_a_MHz": {"HSE06": -38.5, "DD-PBE0": -39.6, "r²SCAN": -39.9, "PBEsol": -35.1}, "core's_part_of_a_in_HSE06_MHz": 8.19, "axial_b_MHz": {"HSE06": -10.7, "DD-PBE0": -10.8, "r²SCAN": -10.4, "PBEsol": -10.3}, "principal_values_in_HSE06_MHz": [-60.0, -27.8, -27.7], "axis_of_b_in_HSE06": "0.52 0.32 0.79", "quadrupole_coupling_eQVzz/h_MHz": {"HSE06": 4.45, "DD-PBE0": 4.5, "r²SCAN": 4.43, "PBEsol": 4.3}, "η_in_HSE06": 0.1}, {"nucleus": "²⁷Al", "count": 1, "place_Å": "1.25 2.23 0.32", "from_the_nearest_atom_with_the_most_spin_Å": 3.03, "neighbours": "6 O at 1.80 to 2.01 Å", "spin_on_each_atom": {"HSE06": -0.001, "DD-PBE0": -0.001, "r²SCAN": -0.001, "PBEsol": 0.0}, "spin_in_its_sphere_in_HSE06": {"p": -0.001}, "isotropic_a_MHz": {"HSE06": -4.0, "DD-PBE0": -4.23, "r²SCAN": -3.97, "PBEsol": -3.41}, "axial_b_MHz": {"HSE06": 0.47, "DD-PBE0": 0.48, "r²SCAN": 0.47, "PBEsol": 0.44}, "principal_values_in_HSE06_MHz": [-4.65, -4.31, -3.06], "axis_of_b_in_HSE06": "0.04 0.95 -0.30", "quadrupole_coupling_eQVzz/h_MHz": {"HSE06": 5.76, "DD-PBE0": 5.81, "r²SCAN": 5.56, "PBEsol": 5.55}, "η_in_HSE06": 0.61}], "agreement_between_methods": {"about": "Each is against HSE06. The overlap is 1 − Σ|s − s′|/Σ(|s| + |s′|) over all atoms, and is 1 where their spins are the same. The counts and the mean are over the shells above that have a principal value of 5 MHz or more in HSE06, and the mean is of the changes' sizes, in the principal value whose axis lies nearest to that of HSE06's largest.", "DD-PBE0": {"overlap_of_the_atoms'_spins": 0.99, "shells_with_the_same_sign_of_a": "6 of 6", "same_strongest_shell": true, "mean_change_in_the_largest_principal_value_percent": 2}, "r²SCAN": {"overlap_of_the_atoms'_spins": 0.99, "shells_with_the_same_sign_of_a": "6 of 6", "same_strongest_shell": true, "mean_change_in_the_largest_principal_value_percent": 2}, "PBEsol": {"overlap_of_the_atoms'_spins": 0.96, "shells_with_the_same_sign_of_a": "6 of 6", "same_strongest_shell": true, "mean_change_in_the_largest_principal_value_percent": 8}}, "host_crystal": {"space_group": "R-3c", "primitive_cell_Å": ["-4.7596 0.0000 0.0000", "2.3798 -4.1219 0.0000", "-2.3798 1.3740 4.3321"], "supercell_matrix": [[-2, -3, -1], [0, 2, -1], [3, 0, -1]], "nearest_image_Å": 12.7}, "run_times": ["a rough start in PBEsol or PBEsol+U, an HSE06 relaxation, and the couplings in HSE06 and then in the three other methods, in VASP (190 atoms): 6,602 s on 16 vCPUs (AMD EPYC)."]}